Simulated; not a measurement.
{"formula": "Sr2NiPtZn6", "space_group": "Fm-3m", "property": "Bader charges", "method": {"name": "r²SCAN, with Bader's analysis of the density", "program": "our DFT code", "known_error": "In our tests on over 100 crystals, our DFT code's and VASP's mean charges of an element differed by 0.01 e in the median, and by about 0.3 e at most, in perchlorates, where our DFT code's match a calculation with all the electrons."}, "notes": ["A Bader charge is not an oxidation state: in a salt it's usually smaller, and in an alloy it also counts how the atoms share the space.", "Our own script averages the atoms' charges, and gives any maximum of the density on a bond between two like atoms of a non-metal or metalloid to those atoms.", "Electrons between the atoms, as in an electride, count as an atom's unless the density has a maximum there.", "The values leave out spin–orbit coupling."], "structure": {"cell": {"a": 9.44}, "sites": [["Sr", "8c", 0.25, 0.25, 0.25], ["Ni", "4a", 0, 0, 0], ["Pt", "4b", 0.5, 0.5, 0.5], ["Zn", "24e", 0.2411, 0, 0]], "relaxed_in": "r²SCAN", "starting_structure": "a calculated one from the Alexandria database"}, "values": {"mean_charges_e": {"Sr": 1.39, "Ni": -0.74, "Pt": -1.49, "Zn": -0.09}, "mean_basin_volumes_Å3": {"Sr": 20.6, "Ni": 16.0, "Pt": 27.1, "Zn": 21.0}}, "ground_state": {"method": "r²SCAN", "program": "our DFT code", "energy_above_hull_meV_per_atom": 79, "magnetic_order": "none"}, "run_times": {"this_property": ["Our DFT code, r²SCAN single point with Bader charges (10 atoms, 432 k-points): 20 s on 4 vCPUs (AMD EPYC)."]}}